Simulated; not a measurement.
{"formula": "C16H14S2", "space_group": "P-1", "property": "electric field gradients and quadrupole couplings", "method": {"name": "r²SCAN+rVV10", "program": "dft", "known_error": "In our tests on 74 crystals, 83 quadrupole couplings of various elements lay typically 10% from the measured ones, and within 25% four times in five, though small ones can be far off."}, "notes": ["The gradients are for atoms at rest. Vzz is the tensor's principal value of largest size. A coupling is the size of eQVzz/h, for the isotope's tabulated quadrupole moment Q (Stone, IAEA, INDC(NDS)-0833, 2021). A site's number counts its element's sites in the structure's order.", "Our tests had no ²H. Where water or a CH₃, NH₃ or NH₄ group turns, a measured coupling is an average, and can be far smaller.", "The remaining notes are on the crystal's structure and ground state.", "In a crystal of molecules, the gap in r²SCAN+rVV10 was typically 35 to 45% narrower than by G₀W₀ in our tests."], "caution": "Some of these results are doubtful; see the notes after them.", "values": {"sites": {"C1": {"Vzz_1e21_V_per_m2": 1.91, "asymmetry": 0.13}, "C2": {"Vzz_1e21_V_per_m2": -0.36, "asymmetry": 0.58}, "C3": {"Vzz_1e21_V_per_m2": -0.51, "asymmetry": 0.36}, "C4": {"Vzz_1e21_V_per_m2": -0.31, "asymmetry": 0.55}, "C5": {"Vzz_1e21_V_per_m2": -0.31, "asymmetry": 0.6}, "C6": {"Vzz_1e21_V_per_m2": -0.6, "asymmetry": 0.88}, "C7": {"Vzz_1e21_V_per_m2": 0.47, "asymmetry": 0.87}, "C8": {"Vzz_1e21_V_per_m2": -0.32, "asymmetry": 0.65}, "C9": {"Vzz_1e21_V_per_m2": 0.73, "asymmetry": 0.52}, "C10": {"Vzz_1e21_V_per_m2": -0.36, "asymmetry": 0.44}, "C11": {"Vzz_1e21_V_per_m2": 1.86, "asymmetry": 0.18}, "C12": {"Vzz_1e21_V_per_m2": -0.33, "asymmetry": 0.86}, "C13": {"Vzz_1e21_V_per_m2": -0.36, "asymmetry": 0.32}, "C14": {"Vzz_1e21_V_per_m2": 0.77, "asymmetry": 0.66}, "C15": {"Vzz_1e21_V_per_m2": -0.6, "asymmetry": 0.27}, "C16": {"Vzz_1e21_V_per_m2": -0.38, "asymmetry": 0.34}, "H1": {"Vzz_1e21_V_per_m2": 2.84, "asymmetry": 0.0, "isotope": "2H", "quadrupole_coupling_size_MHz": 0.197, "highest_NQR_line_MHz": 0.148}, "H2": {"Vzz_1e21_V_per_m2": 2.83, "asymmetry": 0.01, "isotope": "2H", "quadrupole_coupling_size_MHz": 0.195, "highest_NQR_line_MHz": 0.147}, "H3": {"Vzz_1e21_V_per_m2": 2.87, "asymmetry": 0.0, "isotope": "2H", "quadrupole_coupling_size_MHz": 0.198, "highest_NQR_line_MHz": 0.149}, "H4": {"Vzz_1e21_V_per_m2": 2.85, "asymmetry": 0.01, "isotope": "2H", "quadrupole_coupling_size_MHz": 0.197, "highest_NQR_line_MHz": 0.148}, "H5": {"Vzz_1e21_V_per_m2": 2.85, "asymmetry": 0.01, "isotope": "2H", "quadrupole_coupling_size_MHz": 0.197, "highest_NQR_line_MHz": 0.148}, "H6": {"Vzz_1e21_V_per_m2": 2.85, "asymmetry": 0.0, "isotope": "2H", "quadrupole_coupling_size_MHz": 0.197, "highest_NQR_line_MHz": 0.148}, "H7": {"Vzz_1e21_V_per_m2": 2.88, "asymmetry": 0.01, "isotope": "2H", "quadrupole_coupling_size_MHz": 0.199, "highest_NQR_line_MHz": 0.15}, "H8": {"Vzz_1e21_V_per_m2": 2.86, "asymmetry": 0.0, "isotope": "2H", "quadrupole_coupling_size_MHz": 0.198, "highest_NQR_line_MHz": 0.148}, "H9": {"Vzz_1e21_V_per_m2": 2.81, "asymmetry": 0.01, "isotope": "2H", "quadrupole_coupling_size_MHz": 0.194, "highest_NQR_line_MHz": 0.146}, "H10": {"Vzz_1e21_V_per_m2": 2.83, "asymmetry": 0.0, "isotope": "2H", "quadrupole_coupling_size_MHz": 0.195, "highest_NQR_line_MHz": 0.147}, "H11": {"Vzz_1e21_V_per_m2": 2.85, "asymmetry": 0.02, "isotope": "2H", "quadrupole_coupling_size_MHz": 0.197, "highest_NQR_line_MHz": 0.149}, "H12": {"Vzz_1e21_V_per_m2": 2.86, "asymmetry": 0.01, "isotope": "2H", "quadrupole_coupling_size_MHz": 0.198, "highest_NQR_line_MHz": 0.148}, "H13": {"Vzz_1e21_V_per_m2": 2.86, "asymmetry": 0.0, "isotope": "2H", "quadrupole_coupling_size_MHz": 0.198, "highest_NQR_line_MHz": 0.149}, "H14": {"Vzz_1e21_V_per_m2": 2.85, "asymmetry": 0.0, "isotope": "2H", "quadrupole_coupling_size_MHz": 0.197, "highest_NQR_line_MHz": 0.148}, "S1": {"Vzz_1e21_V_per_m2": -25.9, "asymmetry": 0.76, "Vzz_axis": "at 89° to its shortest bond (to C)", "isotope": "33S", "quadrupole_coupling_size_MHz": 43.5, "highest_NQR_line_MHz": 23.7}, "S2": {"Vzz_1e21_V_per_m2": -25.7, "asymmetry": 0.76, "Vzz_axis": "at 88° to its shortest bond (to C)", "isotope": "33S", "quadrupole_coupling_size_MHz": 43.2, "highest_NQR_line_MHz": 23.6}}}, "structure": {"cell": {"a": 5.973, "b": 9.085, "c": 11.066, "alpha": 79.02, "beta": 77.1, "gamma": 89.62}, "sites": [["C", "2i", 0.0411, 0.0379, 0.1934], ["C", "2i", 0.0512, 0.054, 0.3308], ["C", "2i", 0.0861, 0.7939, 0.2414], ["C", "2i", 0.0947, 0.809, 0.379], ["C", "2i", 0.1166, 0.0871, 0.6154], ["C", "2i", 0.1254, 0.1031, 0.7527], ["C", "2i", 0.2168, 0.5009, 0.819], ["C", "2i", 0.2343, 0.5301, 0.6731], ["C", "2i", 0.2535, 0.9339, 0.1875], ["C", "2i", 0.2618, 0.9501, 0.3246], ["C", "2i", 0.3647, 0.6474, 0.802], ["C", "2i", 0.3832, 0.6775, 0.6553], ["C", "2i", 0.3934, 0.415, 0.3613], ["C", "2i", 0.4095, 0.444, 0.2155], ["C", "2i", 0.4406, 0.4096, 0.8021], ["C", "2i", 0.4579, 0.4378, 0.6559], ["H", "2i", 0.0387, 0.1597, 0.3642], ["H", "2i", 0.0611, 0.4701, 0.8926], ["H", "2i", 0.1019, 0.6908, 0.2046], ["H", "2i", 0.1167, 0.7167, 0.4536], ["H", "2i", 0.0907, 0.5191, 0.6292], ["H", "2i", 0.2652, 0.0961, 0.5364], ["H", "2i", 0.279, 0.1213, 0.786], ["H", "2i", 0.2376, 0.3808, 0.4341], ["H", "2i", 0.2697, 0.4304, 0.1696], ["H", "2i", 0.3606, 0.7857, 0.5977], ["H", "2i", 0.4003, 0.9447, 0.1075], ["H", "2i", 0.4181, 0.972, 0.3545], ["H", "2i", 0.4632, 0.3036, 0.862], ["H", "2i", 0.4943, 0.3528, 0.5975], ["S", "2i", 0.0231, 0.1837, 0.0644], ["S", "2i", 0.321, 0.7738, 0.9079]], "relaxed_in": "r²SCAN+rVV10", "starting_structure": "a measured one from the Crystallography Open Database"}, "ground_state": {"method": "r²SCAN+rVV10", "program": "dft", "energy_above_hull_meV_per_atom": 484, "magnetic_order": "none"}, "notes_on_the_results": {"notes": ["By Löwdin's projections, S1's p orbital along the axis of Vzz holds 1.86 electrons, and the two across it 1.14 each on average; S2's p orbital along the axis of Vzz holds 1.86 electrons, and the two across it 1.15 each on average. These counts move charge from anions to cations, so they compare only between sites with like neighbours, and to about 0.03 electron. In our tests such counts followed large changes of a gradient, but not always those of about 10%.", "Where the asymmetry is near 1, Vzz's sign and axis say little.", "The remaining notes are on the crystal's structure and ground state.", "Its volume ends 7% smaller than in the measured structure from which it began. The calculation leaves out thermal and zero-point expansion."]}, "run_times": {"this_property": ["r²SCAN+rVV10 single point with electric field gradients (64 atoms, 72 k-points): 35 s on 16 vCPUs (Intel Xeon).", "r²SCAN+rVV10 single point (64 atoms, 72 k-points): 51 s on 16 vCPUs (Intel Xeon).", "Together these used 23 vCPU-minutes."]}}